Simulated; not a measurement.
{"formula": "C20H32Cl2CuN4O12", "space_group": "P-1", "property": "band gap", "method": {"name": "HSE06, without phonons or spin–orbit coupling", "program": "dft", "known_error": "In our tests on nine magnetic oxides of copper, HSE06's gap was always wider than the measured one, by 1.4 eV on average."}, "notes": ["Excitations within a partly filled d shell can absorb light far below this gap.", "Coordinates of k are in the reciprocal axes of the conventional cell.", "The remaining notes are on the crystal's structure and ground state.", "r²SCAN binds monovalent Cu in oxides too weakly against divalent Cu and the metal, by about 0.1 eV for each Cu atom in our test against measurement. So it makes Cu₂O unstable against CuO and Cu, though the real one is stable.", "r²SCAN+rVV10 can choose the wrong magnetic order, or give one to a crystal that really has none."], "caution": "The crystal's structure or ground state is in some doubt; see the notes after the results.", "values": {"band_gap_eV": 2.66, "gap_type": "direct", "valence_top_at": "zone-boundary point k = (0, 0, 0.5)", "conduction_bottom_at": "zone-boundary point k = (0, 0, 0.5)", "least_direct_gap_eV": 2.66, "sizes_of_the_largest_moments_within_atomic_spheres_μB": {"Cu": 0.81}}, "structure": {"cell": {"a": 6.408, "b": 10.19, "c": 10.279, "alpha": 85.59, "beta": 73.76, "gamma": 89.69}, "sites": [["N", "2i", 0.1908, 0.7015, 0.5915], ["N", "2i", 0.3619, 0.0842, 0.3174], ["H", "2i", 0.1029, 0.6023, 0.7832], ["H", "2i", 0.1103, 0.7873, 0.1578], ["H", "2i", 0.1298, 0.8374, 0.7955], ["H", "2i", 0.1525, 0.7709, 0.9378], ["H", "2i", 0.1624, 0.3838, 0.6975], ["H", "2i", 0.181, 0.912, 0.2132], ["H", "2i", 0.2128, 0.2068, 0.619], ["H", "2i", 0.2278, 0.4045, 0.9475], ["H", "2i", 0.2874, 0.1788, 0.94], ["H", "2i", 0.2754, -0.0036, 0.5132], ["H", "2i", 0.286, 0.7882, 0.3956], ["H", "2i", 0.3481, 0.5758, 0.291], ["H", "2i", 0.3932, 0.0487, 0.8785], ["H", "2i", 0.3783, 0.4018, 0.2126], ["H", "2i", 0.4327, 0.1803, 0.1266], ["H", "2i", 0.4654, 0.363, 0.9274], ["Cu", "1a", 0, 0, 0], ["C", "2i", 0.158, 0.5896, 0.6755], ["C", "2i", 0.192, 0.4682, 0.6239], ["C", "2i", 0.2603, 0.4562, 0.4835], ["C", "2i", 0.2654, 0.2099, 0.5092], ["C", "2i", 0.2599, 0.694, 0.4549], ["C", "2i", 0.2945, 0.3281, 0.4262], ["C", "2i", 0.294, 0.5743, 0.4006], ["C", "2i", 0.2986, 0.0905, 0.4538], ["C", "2i", 0.3554, 0.3168, 0.2854], ["C", "2i", 0.3872, 0.1956, 0.2336], ["O", "2i", 0.0583, 0.8725, 0.1894], ["O", "2i", 0.133, 0.8547, 0.8894], ["O", "2i", 0.1559, 0.8168, 0.639], ["O", "2i", 0.2888, 0.0819, 0.9591], ["O", "2i", 0.3318, 0.3398, 0.9055], ["O", "2i", 0.3989, 0.9692, 0.2667], ["Cl", "2i", 0.2101, 0.6046, 0.0534]], "relaxed_in": "r²SCAN+rVV10", "starting_structure": "a measured one from the Crystallography Open Database"}, "ground_state": {"method": "r²SCAN+rVV10", "program": "dft", "energy_above_hull_meV_per_atom": 261, "band_gap_eV": 1.51, "magnetic_order": "ferromagnetic", "kind_of_order_is_decided_in_this_method": false}, "notes_on_the_results": {"notes": ["Both edges belong to the minority spin.", "The remaining notes are on the crystal's structure and ground state.", "Its volume ends 6% smaller than in the measured structure from which it began. The calculation leaves out thermal and zero-point expansion.", "The magnetic order is undecided, since the lowest states are too close to rank with confidence."]}, "run_times": {"this_property": ["HSE06 single point with band energies (71 atoms, 12 k-points, bands at 5 k-points, spin-polarised): 78 s on 32 vCPUs (Intel Xeon)."]}}